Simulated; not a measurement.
{"film": "amorphous In–Ga–Zn oxide (In:Ga:Zn = 4:1:1)", "defect": "an oxygen vacancy", "series": "Oxygen vacancies in amorphous In–Ga–Zn oxide (In:Ga:Zn = 4:1:1), from site to site", "method": "Plane-wave PAW DFT in our DFT code, at the one k-point (¼, ¼, ¼) and at the film's own fixed lattice. r²SCAN found the structures, with the middle of a smooth cutoff at 330 eV in the searches and then at 540 eV. HSE06, DD-PBE0 and HISS are single points at those structures, at 510 eV. DD-PBE0 has 1/ε∞ = 0.257 of exact exchange, by the film's calculated ε∞, and HISS is a double range-separated hybrid. An even number of electrons was relaxed without spin, and then tested for a lower magnetic state in r²SCAN, but in the hybrids only at saddles with a narrow gap. \"HSE06, relaxed\" is no single point, but has each structure converged again in HSE06. At each charge DFT relaxed starting structures about the site, and for a full shell that stayed there a learned potential proposed more. The lowest form at the site was taken, which needn't be the lowest in the cell. Where hops were searched, it then settled, step by step, into any lower minimum that it reaches with its electrons kept, either over less than 0.2 eV or, if that minimum is no hop away, by a way no higher than its lowest hop. Values are for the settled form unless they say otherwise. A vacancy lies at that O site of the perfect film which is left over when all O are matched to those by the least movement, so it can move while trapped electrons stay on some of the same metals. An ionised one often settles at another site, and its main level then includes that move. Annealing, which wasn't done, would let an ionised one find lower sites and the glass close up further about it, and so raise its levels. A formation energy has the Fermi level at the conduction edge, counts O from ½O₂ and H from ½H₂ at rest, and has Kumagai and Oba's correction for a charge's images. A level (q/q′) is the Fermi level at which those charges tie. Levels are counted from the same method's conduction edge in the perfect cell, with its atoms at rest, so a negative one is in the gap and a positive one in the band. That edge is at Γ, from a 2×2×2 mesh. Electrons that spread over more than a quarter of the atoms are the band's, and give no value. Atoms' shares and charges, lengths and harmonic wavenumbers are r²SCAN's. A free energy adds the ideal gas and three modes for each atom that comes or goes, and no other change in the film's vibrations or edges. To see whether the glass itself had relaxed, each full shell's form was undone, with any missing O put back in the best of up to 25 holes. A form one hop away wasn't, and may include such a gain. It's the end of one of the lowest few hops, and others may end lower. In, Ga and Zn count as bonded to O within 2.65, 2.35 and 2.5 Å, and to H within 2.45, 2.2 and 2.25. A bond to O is broken or made if it passes that by 0.15 Å on both sides. Coordinates are in Å from the O, the vacant site, the H or the middle of two H.", "film's_making": "The film is modelled by 7 cubic, periodic and stoichiometric cells of 174 atoms, with no surface and no hydrogen of their own. A learned potential cooled each from a melt, at 10 K/ps from 1,900 to 700 K, at no pressure. 1 more of this film's cells was dropped for beginning to crystallise. r²SCAN relaxed the cells to zero pressure, though a cube keeps a shear stress of about 1 GPa, and aged them: it put a vacancy (neutral, and +2) or a proton at each O, or a hydride beside each metal atom, relaxed, undid that and relaxed again, and kept any form that was over 0.04 eV lower with no O–O or metal–metal bond. A wider search can still find lower ones. A sputtered or ALD film isn't made so, and its structure may differ.", "known_errors": "At 34 sites r²SCAN's search was repeated with twice the effort and another seed. Of their 60 forms, 49 kept their energy within 0.05 eV. Seven came out lower, by up to 0.4 eV (about 30% of r²SCAN's gap), and four higher, by up to 0.75. Forms in five compositions were relaxed again in cells eight times as large, in r²SCAN at the lower cutoff and with no new search. Some bare vacancies then gave their electrons to the band, and fell by 0.4 to 1.5 eV (30% of r²SCAN's gap or more), so the small cell can hold forms that a film wouldn't. They were all three neutral ones whose filled level lay within 0.3 eV of the conduction edge, three of 13 from there to 0.7, and seven of nine at +1 within 0.6, but none of 13 deeper forms. With electrons kept at the defect, 39 levels moved by 0.05 eV (root mean square; 4% of that gap), and 81 formation energies by 0.06, but 20 others, in which more than five atoms move over 0.5 Å, by 0.18 (15%). At the same structures, 16 r²SCAN levels differed in VASP by 0.04 eV, and 40 formation energies by 0.07 (root mean squares; 3 and 5% of the gap). From each method's conduction edge, 29 levels lay on average 0.57 eV higher in r²SCAN than in the RPA with G₀W₀'s edge, and 0.40 higher in HSE06 (19 and 14% of G₀W₀'s gap). DD-PBE0's and HISS's differed from the RPA's by 2 and 5% of it (root mean squares), though their gaps are 17% wider. Where the ionised vacancy barely stays at its site, how far it settles depends on the search. ", "lab_check": "We found no measured thermodynamic level or formation energy of this defect in an amorphous film, so those and their trends with composition are unchecked. In crystalline ZnO, each method makes the vacancy deep, with no stable +1 charge, as is observed. Its filled level's depth there was 32% (1.0 eV) less than its absorption peak's energy in HSE06, which misses our bar of 0.8 eV, and 9 to 11% less in DD-PBE0 and HISS. With no bar set, 53 neutral vacancies' filled levels in amorphous InGaZnO₄ were compared with the mean optical depths of states in two sorts of transistor, which were put down to vacancies only by comparison with DFT. On average HSE06's were 17 and 31% too shallow, DD-PBE0's 36 and 13% too deep, and HISS's within 15%. HSE06's gap of amorphous InGaZnO₄ is 21% under measured ones, and DD-PBE0's and HISS's are 8 to 9% over.", "cell": {"atoms": "In48 Ga12 Zn12 O102", "side_Å": 13.18, "film's_density_g/cm³": 6.37}, "site": "cell 3, site 165 (In3Ga), an O that was chosen at random, apart from its cell's others", "that_O_in_the_perfect_film": {"its_metals_(and_how_many_O_each_has)": "Ga at 1.88 Å (4 O), In at 2.24 Å (6 O), In at 2.27 Å (6 O), In at 2.58 Å (6 O)", "Bader_charge_e": -1.33, "electron's_potential_energy_over_the_mean_at_O_eV": 0.08, "atoms_within_3.5_Å_xyz": "O 0.00 0.00 0.00; Ga 0.33 0.71 -1.71; In 1.65 -1.14 1.01; In -0.45 1.20 1.87; In -1.87 -1.66 0.64; O 0.02 -2.51 1.19; O -2.11 -0.06 1.91; O 1.69 1.89 -1.30; Zn -2.45 1.28 -0.75; O 1.31 0.20 2.69; O -1.52 2.53 0.60; O -0.98 2.05 -1.99; O 2.15 -2.01 -0.86; O 0.51 -0.45 -3.10; O -3.04 -0.63 -0.97; O 1.15 2.77 1.51; In 0.18 3.33 -0.44; O 3.30 0.30 0.77; O -1.49 -2.85 -1.14"}, "cell's_gap_eV": {"r²SCAN": 1.34, "HSE06": 2.36, "DD-PBE0": 3.12, "HISS": 3.26, "HSE06, relaxed": 2.43}, "calculated_static_permittivity_in_the_correction": 14.0, "charges": [{"charge": "+2", "starting_structures": "30, of which 2 went to another place or bonding", "film's_change": {"furthest_move": "O by 1.64 Å", "move_over_0.5_Å": "2 O", "bonds_broken": "1 In–O", "bonds_made": "1 Ga–O"}, "atoms_within_3.5_Å_xyz": "O -1.45 -0.27 -1.08; O 1.33 1.31 -0.90; Ga -0.03 0.65 -1.97; In -0.37 1.35 2.06; In 1.89 -1.22 1.12; In -1.80 -1.72 0.78; O 0.13 -2.39 1.19; O -1.97 0.02 1.81; Zn -2.32 1.46 -0.71; O 1.31 0.18 2.66; O -1.38 2.55 0.65; O 2.10 -1.98 -0.84; O -0.92 2.30 -2.09; In 0.29 3.28 -0.46; O 0.40 -0.53 -3.27; O 1.24 2.78 1.55; O 3.36 0.27 0.84; In 0.42 -3.37 -0.79", "formation_energy_eV": {"r²SCAN": 2.56, "HSE06": 2.6, "DD-PBE0": 3.28, "HISS": 3.58, "HSE06, relaxed": 2.66}, "of_which_the_images'_correction_in_r²SCAN_eV": 0.39, "to_add_for_a_free_energy_eV": {"for its O, against 0.2 bar of O₂": {"100 °C": -0.38}}}, {"charge": "+1", "starting_structures": "2, of which 2 gave electrons to the conduction band", "no_form": "r²SCAN found none here, and the hybrids weren't tried."}, {"charge": "0", "starting_structures": "39, of which 37 gave electrons to the conduction band", "no_form": "Its form gave its electrons to the conduction band at the full cutoff."}], "level_(+2/0)_from_the_conduction_edge_eV": "None is given: in r²SCAN the lowest form that held further electrons lost them when relaxed further, so there it's probably a shallow donor.", "note_on_the_runs": "A run of rough relaxations has up to four, with the time of all and the steps of the longest.", "run_times": ["rough r²SCAN relaxations of a search, in our DFT code, 23 runs (173 to 174 atoms): 46 to 1,087 s each on 8 vCPUs (AMD EPYC).", "relaxations with a learned potential, and not DFT, 2 runs (173 atoms): 6 to 7 s each on one shared H100.", "r²SCAN relaxation and single point, in our DFT code, 3 runs (173 to 174 atoms): 209 to 581 s each on 8 vCPUs (AMD EPYC).", "single points in HSE06, DD-PBE0, HISS, with the search for lower states, in our DFT code, 3 runs (173 to 174 atoms): 44 to 63 s each on one H200.", "HSE06 relaxation and single point, in our DFT code, 3 runs (173 to 174 atoms): 23 to 31 s each on one H200.", "the molecule O₂ in each method, in our DFT code (2 atoms): 58 s on one H200.", "r²SCAN force constants by finite differences, in our DFT code (174 atoms): 305 s on 8 vCPUs (AMD EPYC).", "single points in r²SCAN, HSE06, DD-PBE0, HISS, with the search for lower states, in our DFT code (174 atoms): 149 s on one H200.", "single points in HSE06, with the search for lower states, in our DFT code (174 atoms): 43 s on one H200."]}